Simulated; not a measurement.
{"material": "A free film of polar orthorhombic (Pca2₁) HfO2 with (001) faces, 6 layers of cations thick, at its crystal's own lattice, with 4 × (H2O taken up) on each face of the cell, with 1 × (H⁺ taken off on the polarisation's positive face and H⁺ added on its negative one) in the cell", "series": ["A free film of polar orthorhombic (Pca2₁) HfO2 with (001) faces, 6 layers of cations thick, at its crystal's own lattice, with n × (H2O taken up) on each face of the cell, with 1 × (H⁺ taken off on the polarisation's positive face and H⁺ added on its negative one) in the cell. What changes is the number n.", "A free film of polar orthorhombic (Pca2₁) HfO2 with (001) faces, 6 layers of cations thick, at its crystal's own lattice, with 4 × (H2O taken up) on each face of the cell. What changes is what cancels the polarisation's bound charge.", "A free film of a compound in the phase polar orthorhombic (Pca2₁) with (001) faces, 6 layers of cations thick, at its crystal's own lattice, with 4 × (H2O taken up) on each face of the cell, with 1 × (H⁺ taken off on the polarisation's positive face and H⁺ added on its negative one) in the cell. What changes is the compound."], "method": "Plane-wave PAW DFT in VASP 6.6.1, with static nuclei and a 600 eV cutoff, on a neutral periodic film of Hf12O32H16 with 14 Å of vacuum and a dipole correction. It was cut from the crystal's r²SCAN+rVV10 structure (indexed on a cell of 5.225, 5.015 and 5.038 Å at 90.0°, 90.0° and 90.0°), with a face of 5.015 × 5.225 Å at 90.0°. Energies are on a 2×2 k-mesh that is shifted off Γ. Levels are on a 2×2 one with Γ, which can miss a band's edge, and so are HSE06's energies, as differences from r²SCAN+rVV10's. One-shot HSE06 is HSE06's energy and levels on r²SCAN+rVV10's orbitals, without self-consistency. There is no vibrational energy, substrate or electrode. The learned potential PET-MAD, with an electrostatic term of ours, relaxed 1575 arrangements of a face on 1 cut of the crystal, with the inside held, and then 48 whole films. It also relaxed 3 starts made from the forms that like films take at another thickness or strain, in a smaller cell or in a like compound. With steps from PET-MAD, r²SCAN+rVV10 relaxed 3 structures, and this is the lowest that keeps the phase. The others ended +0.02 and +0.04 eV from it. No larger cell was searched, and no other phase unless this film or a like one fell into it. Every atom was free, with no symmetry. The other functionals' values are single points on that structure and on its crystal's. By our own marks, a film keeps its phase if at most a twentieth of its middle layers' bonds break, as few are new, and as vectors they lie within 0.35 Å of the crystal's on average. A bond that moves by over 1.2 Å counts as broken.", "known_errors": ["We have no measured energy for this sort of ending.", "The crystals' ionisation energies in HSE06, one-shot or self-consistent, against 9 from photoemission on oxides and GaN: 7% off on average (our mark is 10%), and 3 are too large in size; the changes between them are 71% off (mark 50%), and 24 of 27 go the right way. This missed our marks.", "A search with twice the effort, from another seed, found a lower form, by over 0.02 J/m², in 3 of 34 films with an ending or moved ions that keep their phase. The largest gain was 0.09 J/m², or 8% of their mean surface energy.", "The records give the forms so found, but a film with no such start may have missed as much.", "With hydrogen on the faces, the levels depend on which of several nearly tied arrangements is lowest. In 33 of our first 94 watered films with several forms, those within 0.1 eV of each other differed by over 0.5 eV in the vacuum's step, and by up to 1.9 eV, or 30% of an ionisation energy.", "In PBEsol, Quantum ESPRESSO's energies for each area differ from VASP's by 1.1% on average, in 82 of our bare films.", "On average over the 348 of our bare HfO2 films that had both, one-shot HSE06 differs from self-consistent HSE06 by 0.3% in the energy for each area, +0.05 eV (+0.6%) in the ionisation energy and +0.13 eV (+2.5%) in the gap.", "Another code, our DFT code, with its own PAW files, puts the polar, antipolar and tetragonal crystals' r²SCAN+rVV10 energies over the monoclinic's within 2.1 meV per cation of VASP's, and within 3.5%."], "doubts": ["Some of these results are doubtful; see the notes after them."], "thickness_at_the_crystal's_density_nm": 1.51, "r²SCAN+rVV10_phase": "Of the 42 bonds that its middle has as cut, it has broken 0, and it has made 0 new. As vectors they lie 0.03 Å from the crystal's. The coordination there is 6.8. So it keeps its phase.", "energies": {"about": "The film's energy over that of its crystal and the gases, for the area of its two faces, so it's their mean. The cell takes up 8 H2O, as free molecules at 0 K.", "surface_energy_J_per_m2": {"r²SCAN+rVV10": -1.077, "r²SCAN": -0.992, "PBEsol": -1.132, "LDA": -1.805, "one-shot HSE06": -0.721, "HSE06": -0.734}, "the_compound's_usual_phase": "monoclinic (P2₁/c)", "the_film's_energy_over_that_phase's_crystal_and_the_gases_meV_per_cation": {"r²SCAN+rVV10": -248.8, "r²SCAN": -208.6, "PBEsol": -248.5, "LDA": -443.3, "one-shot HSE06": -124.5, "HSE06": -127.6}, "its_own_crystal's_part_of_that_meV_per_cation": {"r²SCAN+rVV10": 44.8, "r²SCAN": 61.7, "PBEsol": 60.0, "LDA": 48.6, "one-shot HSE06": 71.9, "HSE06": 72.4}, "coverage": "15.27 × (H2O taken up) per nm²", "energy_of_the_change_from_the_bare_film_eV": {"for": "the whole cell", "r²SCAN+rVV10": -9.706, "r²SCAN": -8.377, "PBEsol": -8.6, "LDA": -11.826, "one-shot HSE06": -6.879, "HSE06": -6.901, "methods_agree_on_the_sign": "yes"}}, "r²SCAN+rVV10_stress": {"about": "The film's stress beyond its crystal's, as the mean of its two faces. It's positive where a face would shrink, and x is along the cell's first axis.", "surface_stress_N_per_m": {"xx": 0.21, "yy": -1.26, "xy": -0.27}}, "r²SCAN+rVV10_polarisation": {"the_crystal's_bound_charge_by_formal_charges": "0.91 e on each face of the cell (56 μC/cm²), positive on the bottom", "opposite_charge_of_the_moved_ions_e": 1, "cations'_mean_shift_against_the_anions_along_x_y_and_the_normal_A": {"in_the_crystal": [0.0, 0.0, -0.287], "in_the_film's_middle": [-0.001, -0.001, -0.313]}, "about_that_shift": "The film's is the crystal's, plus the mean change in each middle cation's offset from the centre of the 8 anions that are its nearest in the unstrained crystal.", "that_shift_in_the_middle_along_the_crystal's_as_percent_of_it": 109}, "levels_eV": {"the_top's_vacuum_over_the_bottom's": {"r²SCAN+rVV10": 0.06, "r²SCAN": 0.06, "PBEsol": 0.07, "LDA": 0.08, "HSE06": -0.07}, "about_the_edges": "Against the vacuum beside each face. The film's own edges are its last filled and first empty levels, wherever in the film they lie. The crystal's edges are those of the bulk, placed by the mean potential at the middle layers' cations, so they leave out surface states and confinement.", "the_film's_own_edges": {"r²SCAN+rVV10": {"top": {"ionisation_energy": 6.65, "electron_affinity": 1.73}, "bottom": {"ionisation_energy": 6.61, "electron_affinity": 1.69}, "gap": 4.92}, "one-shot HSE06": {"top": {"ionisation_energy": 7.41, "electron_affinity": 1.24}, "bottom": {"ionisation_energy": 7.36, "electron_affinity": 1.2}, "gap": 6.17}, "HSE06": {"top": {"ionisation_energy": 7.32, "electron_affinity": 1.32}, "bottom": {"ionisation_energy": 7.39, "electron_affinity": 1.39}, "gap": 6.0}}, "the_crystal's_edges": {"r²SCAN+rVV10": {"top": {"ionisation_energy": 6.67, "electron_affinity": 1.66}, "bottom": {"ionisation_energy": 6.62, "electron_affinity": 1.61}, "gap": 5.01}, "one-shot HSE06": {"top": {"ionisation_energy": 7.42, "electron_affinity": 1.15}, "bottom": {"ionisation_energy": 7.38, "electron_affinity": 1.1}, "gap": 6.27}, "HSE06": {"top": {"ionisation_energy": 7.37, "electron_affinity": 1.2}, "bottom": {"ionisation_energy": 7.44, "electron_affinity": 1.26}, "gap": 6.18}}}, "r²SCAN+rVV10_structure": {"about": "Coordinations are Hoppe's effective ones, with their weighted bond lengths. An anion's charge is Bader's, with its hydrogens'. A face's anions are those down to 1.2 Å under its outer layer of cations.", "space_group_within_0.05_A": "P1", "its_cut_leaves_two_like_faces": false, "the_crystal": {"coordination": 6.8, "bond_A": 2.131, "bader_charge_e": 2.66, "anions": ["4 O on 3 cations at 2.10 Å, -1.32 e", "4 O on 4 cations at 2.17 Å, -1.34 e"]}, "layers_of_cations_from_the_top": {"coordination": [6.8, 6.8, 6.8, 6.8, 6.8, 6.7], "bond_A": [2.127, 2.132, 2.131, 2.132, 2.133, 2.129], "bader_charge_e": [2.67, 2.66, 2.66, 2.66, 2.66, 2.66]}, "spacings_between_them_A": [2.5, 2.52, 2.514, 2.507, 2.514], "their_changes_from_the_crystal's_percent": [-0.8, 0.0, -0.2, -0.5, -0.2], "each_face's_anions_and_any_foreign_ones_inside": {"top": ["2 O on 3 cations at 2.10 Å, -1.32 e", "1 OH on 1 cation at 2.15 Å, -0.68 e", "2 OH on 2 cations at 2.15 Å, -0.68 e", "2 OH2 on 0 cations, +0.00 e", "1 OH2 on 1 cation at 2.26 Å, -0.03 e"], "bottom": ["1 O on 2 cations at 2.01 Å, -1.29 e", "3 OH on 2 cations at 2.17 Å, -0.68 e", "2 OH2 on 0 cations, +0.00 e"]}, "cell_A": [[5.015, 0.0, 0.0], [0.0, 5.225, 0.0], [0.0, 0.0, 34.8]], "fractional_positions": {"H": "0.4515 0.5815 0.7994; 0.4760 0.0943 0.7972; 0.7409 0.9841 0.7831; 0.2239 0.4808 0.7735; 0.5006 0.3136 0.7422; 0.5027 0.8170 0.7417; 0.0159 0.8504 0.7355; 0.1417 0.1303 0.7299; 0.8703 0.5296 0.7294; 0.2025 0.4877 0.2896; 0.7111 0.8978 0.2818; 0.4760 0.2492 0.2553; 0.4322 0.7368 0.2365; 0.1642 0.7241 0.2142; 0.4728 0.0781 0.2011; 0.4753 0.3808 0.2006", "O": "0.5649 0.9321 0.7915; 0.3699 0.4237 0.7905; 0.9685 0.0467 0.7336; 0.0545 0.5807 0.7324; 0.4716 0.2647 0.7155; 0.5331 0.7673 0.7151; 0.9307 0.3609 0.6608; 0.0690 0.8614 0.6595; 0.4555 0.2378 0.6440; 0.5459 0.7388 0.6439; 0.9261 0.1293 0.5883; 0.0767 0.6279 0.5881; 0.5440 0.7623 0.5716; 0.4605 0.2629 0.5716; 0.0788 0.8704 0.5166; 0.9269 0.3691 0.5162; 0.4601 0.2356 0.4991; 0.5455 0.7354 0.4991; 0.0801 0.6258 0.4449; 0.9248 0.1251 0.4442; 0.4581 0.2593 0.4267; 0.5449 0.7608 0.4266; 0.9148 0.3780 0.3739; 0.0803 0.8715 0.3730; 0.4502 0.2381 0.3541; 0.5399 0.7348 0.3539; 0.9162 0.1224 0.3061; 0.0810 0.6213 0.3004; 0.4255 0.2726 0.2830; 0.5675 0.7683 0.2811; 0.5651 0.2296 0.2105; 0.3543 0.7292 0.2102", "Hf": "0.2720 0.5354 0.6795; 0.7267 0.0310 0.6787; 0.7361 0.4657 0.6074; 0.2668 0.9654 0.6071; 0.7337 0.0318 0.5349; 0.2708 0.5317 0.5348; 0.2702 0.9655 0.4627; 0.7336 0.4639 0.4625; 0.2663 0.5325 0.3911; 0.7332 0.0316 0.3901; 0.7235 0.4529 0.3184; 0.2673 0.9657 0.3183"}}, "notes_on_the_results": {"doubts": ["Some of its molecules are on no cation, and can turn at little cost, so its levels and the vacuum's step are those of just one of many nearly tied arrangements.", "The bare film leaves this phase, so the energy of the change from it includes that, and is only rough. "]}, "run_times": ["a crystal's r²SCAN+rVV10 relaxation in VASP, with steps from PET-MAD (12 atoms): 430 s on 8 vCPUs (AMD EPYC).", "a search of the faces with the learned potential PET-MAD, 5 runs (36 to 60 atoms): 380 to 1,001 s each on 16 vCPUs (AMD EPYC, Intel Xeon).", "a film's r²SCAN+rVV10 relaxation in VASP, with steps from PET-MAD, 13 runs (36 to 60 atoms): 500 to 2,202 s each on 16 vCPUs (AMD EPYC, Intel Xeon).", "relaxations with the learned potential PET-MAD, 3 runs (36 to 60 atoms): 31 to 85 s each on 8 vCPUs (AMD EPYC, Intel Xeon).", "a film's single points in VASP, in r²SCAN+rVV10, r²SCAN, PBEsol and the LDA, with Bader's charges by critic2, 2 runs (36 to 60 atoms): 592 to 876 s each on 16 vCPUs (AMD EPYC, Intel Xeon).", "a film's one-shot HSE06 single point in VASP, after one in r²SCAN+rVV10, 2 runs (36 to 60 atoms): 302 to 515 s each on 16 vCPUs (AMD EPYC).", "a film's HSE06 single point in VASP, after one in r²SCAN+rVV10, 2 runs (36 to 60 atoms): 1,267 to 5,224 s each on 32 vCPUs (AMD EPYC).", "a crystal's single points in VASP, in r²SCAN+rVV10, r²SCAN, PBEsol and the LDA, with Bader's charges by critic2, 2 runs (12 atoms): 144 to 257 s each on 8 vCPUs (AMD EPYC).", "a crystal's one-shot HSE06 single point in VASP, after one in r²SCAN+rVV10, 3 runs (12 atoms): 109 to 135 s each on 8 vCPUs (AMD EPYC).", "a crystal's HSE06 single point in VASP, after one in r²SCAN+rVV10 (12 atoms): 427 s on 16 vCPUs (AMD EPYC).", "a crystal's HSE06 single point in VASP, after one in r²SCAN+rVV10, 2 runs (12 atoms): 583 to 599 s each on 32 vCPUs (AMD EPYC).", "a crystal's r²SCAN+rVV10 relaxation in VASP, with steps from PET-MAD (12 atoms): 473 s on 16 vCPUs (AMD EPYC).", "a crystal's single points in VASP, in r²SCAN+rVV10, r²SCAN, PBEsol and the LDA, with Bader's charges by critic2 (12 atoms): 176 s on 16 vCPUs (AMD EPYC).", "a film's relaxation in VASP, with steps from PET-MAD, with no result: 3,354 s on 16 vCPUs (Intel Xeon).", "a molecule's r²SCAN+rVV10 relaxation in VASP, and its single points in the other functionals (3 atoms): 457 s on 16 vCPUs (AMD EPYC)."]}